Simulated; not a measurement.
{"material": "amorphous Si₆₉Mg₃₁ oxynitride with 39% N", "family": "silicate glasses and oxynitrides", "design": {"base": "Si", "second": "Mg", "second_percent": 31, "third": null, "third_percent": 0, "fourth": null, "fourth_percent": 0, "nitrogen": 39}, "nominal_atomic_percent": {"Mg": 12.84, "N": 22.85, "O": 35.73, "Si": 28.58}, "method": "One cell of this glass, which learned potentials quenched from the melt and DFT then relaxed. One cell's values scatter about the glass's. Springs kept the hot anions from pairing. So fast a quench leaves more disorder than a real glass has, and the composition may really crystallise or unmix. VASP then calculated the cells in r²SCAN+rVV10 at one k-point, without spin. A cell counts as relaxed if no force is over 0.15 eV/Å. A learned potential proposes how the ions follow a strain or a field, and directions in which it slides are pinned. That can leave one cell's modulus a fifth too high. The moduli are Voigt's averages, an upper bound. Neighbours are counted within 1.32 times the cation's usual distance to its three nearest anions, and their means are over the cations. The mean bond length averages each kind of bond's median. The formation energy is from the elements' crystals and molecules, whose runs had their own cutoff and k-meshes, with no correction. The electrons' responses are plain r²SCAN's. The spectrum is of independent electrons on a finer mesh, with the empty bands raised by HSE06's shift. Tauc's line is fitted where α is 30,000 to 200,000 per cm, and no gap is given where it ends well below the cells' lowest transitions. The index is at 633 nm, from ε∞ in a finite field, with that spectrum's dispersion.", "check_against_measurements": {"summary": "Against measurements on dense films and bulk glasses of oxides and oxynitrides, this method's mean error, and its root-mean-square error in a change, were: density 1% low and 5% (45 cases); Young's modulus 18% low and 21% (29 cases); index 1% high and 3% (34 cases); dielectric constant κ 3% low and 37% (76 cases); Tauc gap 13% low and 23% (31 cases, and 1 with no value). Over amorphous materials of all sorts, they were 1% high and 2% for 50 bond lengths, and 1% high and 13% for 53 coordination numbers. No formation energy or thermal conductivity was compared.", "properties": {"density": {"bar": "met", "least_change_taken_as_resolved": "12%"}, "Young's modulus": {"bar": "missed, with an error in a change of 21% (23% among films), against a bar of 11% and 64% for predicting no change", "least_change_taken_as_resolved": "26%"}, "refractive index": {"bar": "missed, with an error in a change of 4.1% among films, against a bar of 3.5% and 19% for predicting no change", "least_change_taken_as_resolved": "7%"}, "dielectric constant κ": {"bar": "missed, with an error in a change of 37% (45% among films), against a bar of 15% and 90% for predicting no change", "least_change_taken_as_resolved": "45%"}, "Tauc gap": {"bar": "missed, with an error in a change of 23%, against a bar of 9% and 39% for predicting no change", "least_change_taken_as_resolved": "26%"}, "mean bond length": {"bar": "missed, with an error in a change of 2.7% among films, against a bar of 2% and 22% for predicting no change", "least_change_taken_as_resolved": "4%"}, "mean coordination number": {"bar": "missed, with an error in a change of 13% (15% among films), against a bar of 10% and 69% for predicting no change", "least_change_taken_as_resolved": "17%"}}}, "atoms_in_the_cell": {"Mg": 13, "N": 24, "O": 37, "Si": 30}, "density_g_per_cm3": 2.687, "youngs_modulus_gpa": 130.057, "mean_coordination": 4.209, "mean_bond_length_angstrom": 1.821, "formation_energy_ev_per_atom": -2.181, "bulk_modulus_gpa": 77.14, "shear_modulus_gpa": 53.346, "failures": [], "structure_from_the_learned_potential": {"cubic_cell_side_angstrom": 10.905, "positions_angstrom": {"Mg": [[3.727, 7.104, 3.128], [7.011, 7.898, 8.205], [7.932, 1.851, 8.605], [3.52, 7.072, 9.389], [3.613, 1.108, 1.111], [5.925, 9.64, 2.674], [4.531, 1.326, 3.872], [1.677, 1.017, 4.553], [1.872, 10.153, 9.364], [6.991, 2.915, 5.686], [8.304, 0.568, 4.051], [9.976, 9.34, 9.694], [9.175, 3.854, 3.769]], "N": [[9.735, 8.763, 0.802], [7.541, 4.798, 4.716], [10.901, 4.762, 4.667], [5.59, 0.734, 2.055], [8.12, 0.133, 0.556], [5.58, 7.231, 9.561], [1.295, 2.779, 9.421], [0.72, 4.964, 7.668], [9.41, 3.685, 9.23], [6.678, 2.789, 0.385], [2.846, 0.651, 2.932], [2.345, 9.634, 7.423], [10.359, 2.208, 0.482], [5.343, 6.486, 4.105], [9.163, 5.492, 6.773], [3.086, 4.993, 9.154], [10.601, 8.703, 3.596], [2.164, 9.539, 4.679], [6.522, 5.744, 0.462], [8.069, 9.609, 2.973], [10.51, 2.989, 6.868], [4.136, 7.286, 1.126], [1.744, 9.028, 1.856], [8.934, 0.756, 7.269]], "O": [[10.582, 0.056, 2.041], [6.067, 1.549, 9.032], [8.753, 2.295, 4.983], [7.472, 3.449, 7.464], [10.8, 4.996, 10.902], [2.291, 4.183, 0.664], [6.78, 7.022, 6.347], [1.83, 6.947, 4.159], [0.528, 8.454, 8.887], [0.466, 7.973, 6.167], [3.021, 8.86, 10.228], [6.699, 10.02, 7.089], [3.986, 2.627, 10.444], [0.786, 5.507, 2.314], [8.639, 7.24, 4.592], [6.15, 9.116, 4.771], [4.137, 9.062, 3.066], [6.207, 4.208, 2.584], [7.647, 5.83, 8.808], [3.099, 2.29, 5.142], [8.364, 1.746, 2.36], [2.734, 4.622, 3.864], [5.685, 4.228, 9.27], [3.156, 4.744, 6.413], [4.239, 8.121, 6.058], [6.436, 0.908, 4.997], [8.634, 9.017, 8.241], [10.802, 0.842, 5.141], [8.675, 4.239, 1.275], [0.012, 0.205, 9.609], [2.421, 6.991, 7.683], [6.726, 8.56, 0.954], [1.71, 6.843, 0.232], [2.078, 0.735, 10.892], [4.335, 10.714, 5.82], [5.107, 3.792, 4.826], [8.768, 9.708, 5.492]], "Si": [[6.264, 5.665, 9.682], [1.279, 5.401, 3.832], [8.977, 8.761, 4.142], [1.341, 8.274, 7.549], [5.585, 7.624, 5.292], [5.676, 7.318, 0.439], [8.408, 10.113, 7.068], [5.93, 10.456, 5.731], [9.823, 1.638, 6.116], [8.431, 4.592, 8.05], [10.62, 4.65, 6.303], [1.233, 5.412, 0.781], [0.723, 1.433, 10.378], [2.68, 8.11, 0.697], [2.758, 9.914, 3.043], [0.141, 3.505, 8.407], [5.573, 2.736, 9.934], [6.996, 4.292, 1.18], [9.748, 3.782, 0.056], [0.971, 8.314, 4.658], [8.077, 6.121, 5.61], [10.893, 9.284, 1.962], [2.354, 5.341, 7.712], [3.449, 3.836, 5.124], [6.029, 4.969, 4.013], [8.225, 9.386, 1.268], [9.477, 0.994, 1.307], [3.245, 9.491, 6.059], [2.706, 3.665, 10.056], [6.95, 1.294, 1.302]]}}, "structure_relaxed_by_dft": {"cubic_cell_side_angstrom": 10.884, "positions_angstrom": {"Mg": [[3.709, 7.091, 3.129], [6.988, 7.884, 8.193], [7.922, 1.851, 8.593], [3.506, 7.069, 9.375], [3.619, 1.115, 1.119], [5.909, 9.628, 2.671], [4.522, 1.33, 3.881], [1.678, 1.013, 4.567], [1.875, 10.137, 9.349], [6.98, 2.894, 5.674], [8.288, 0.563, 4.038], [9.95, 9.316, 9.675], [9.14, 3.821, 3.737]], "N": [[9.719, 8.746, 0.796], [7.523, 4.776, 4.706], [10.868, 4.731, 4.634], [5.58, 0.739, 2.059], [8.107, 0.138, 0.559], [5.561, 7.218, 9.539], [1.303, 2.769, 9.4], [0.732, 4.943, 7.636], [9.394, 3.673, 9.213], [6.677, 2.787, 0.373], [2.836, 0.666, 2.934], [2.331, 9.619, 7.412], [10.349, 2.216, 0.491], [5.327, 6.471, 4.101], [9.15, 5.476, 6.752], [3.094, 4.984, 9.13], [10.575, 8.686, 3.59], [2.15, 9.524, 4.677], [6.51, 5.737, 0.457], [8.046, 9.592, 2.965], [10.488, 2.971, 6.854], [4.129, 7.272, 1.136], [1.743, 9.008, 1.857], [8.908, 0.747, 7.257]], "O": [[10.569, 0.056, 2.036], [6.057, 1.527, 9.011], [8.741, 2.278, 4.967], [7.464, 3.431, 7.446], [10.784, 5.003, 10.868], [2.289, 4.177, 0.66], [6.764, 7.003, 6.341], [1.818, 6.93, 4.175], [0.531, 8.436, 8.895], [0.445, 7.959, 6.17], [3.039, 8.862, 10.213], [6.677, 9.991, 7.085], [3.985, 2.617, 10.426], [0.8, 5.533, 2.296], [8.607, 7.215, 4.563], [6.14, 9.099, 4.761], [4.128, 9.049, 3.073], [6.187, 4.194, 2.574], [7.633, 5.824, 8.782], [3.07, 2.293, 5.17], [8.352, 1.761, 2.356], [2.727, 4.608, 3.843], [5.675, 4.216, 9.244], [3.172, 4.779, 6.385], [4.239, 8.118, 6.061], [6.426, 0.906, 4.986], [8.616, 8.983, 8.231], [10.78, 0.812, 5.133], [8.663, 4.238, 1.278], [0.005, 0.201, 9.611], [2.416, 6.988, 7.672], [6.713, 8.549, 0.949], [1.728, 6.839, 0.202], [2.085, 0.731, 10.876], [4.321, 10.702, 5.806], [5.089, 3.769, 4.804], [8.737, 9.681, 5.483]], "Si": [[6.249, 5.657, 9.656], [1.268, 5.388, 3.819], [8.949, 8.739, 4.128], [1.329, 8.262, 7.546], [5.574, 7.608, 5.285], [5.66, 7.306, 0.436], [8.39, 10.083, 7.06], [5.914, 10.436, 5.726], [9.805, 1.62, 6.107], [8.419, 4.582, 8.032], [10.6, 4.625, 6.275], [1.239, 5.418, 0.765], [0.728, 1.433, 10.369], [2.687, 8.108, 0.699], [2.751, 9.907, 3.043], [0.148, 3.492, 8.384], [5.568, 2.724, 9.907], [6.981, 4.289, 1.174], [9.734, 3.786, 0.053], [0.956, 8.304, 4.66], [8.061, 6.1, 5.596], [10.876, 9.261, 1.957], [2.358, 5.337, 7.695], [3.438, 3.833, 5.116], [6.015, 4.954, 4.003], [8.211, 9.367, 1.261], [9.465, 0.998, 1.304], [3.231, 9.477, 6.052], [2.71, 3.657, 10.032], [6.935, 1.301, 1.298]]}}, "run_times": ["melt and quench on the learned potential PET-MAD-S 1.6 (with VASP's single points, to correct its pressure), 6 runs (96 to 104 atoms): 2,822 to 6,201 s each on 4 vCPUs (AMD EPYC, Intel Xeon).", "r²SCAN+rVV10 relaxation in VASP, 6 runs (96 to 104 atoms): 165 to 454 s each on 16 vCPUs (AMD EPYC, Intel Xeon).", "r²SCAN response to a field in VASP, 4 runs (96 to 97 atoms): 654 to 817 s each on 16 vCPUs (AMD EPYC).", "r²SCAN+rVV10 force constants in VASP, 4 runs (96 to 97 atoms): 435 to 624 s each on 16 vCPUs (AMD EPYC).", "r²SCAN+rVV10 elastic constants in VASP, 6 runs (96 to 104 atoms): 711 to 1,168 s each on 16 vCPUs (AMD EPYC, Intel Xeon).", "HSE06 levels in VASP, 4 runs (96 to 97 atoms): 99 to 125 s each on 16 vCPUs (AMD EPYC).", "r²SCAN optical spectrum in VASP, 4 runs (96 to 97 atoms): 346 to 657 s each on 16 vCPUs (AMD EPYC, Intel Xeon)."]}